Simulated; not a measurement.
{"formula": "Zr7S12", "space_group": "P-1", "property": "core-level shift in X-ray photoemission", "of": {"line": "S 2p", "reference": "2H-TaS₂, in space group 194"}, "method": {"name": "r²SCAN without spin–orbit coupling, with a core electron lifted to the Fermi level on one atom in a supercell of 76 atoms, and the valence electrons relaxed (ΔSCF). Our own script subtracts the reference crystal's result", "program": "VASP 6.6.1", "known_error": "In our tests on 43 lines of metals it missed the measured shifts by 0.3 eV on average, and Pd's and Pt's in intermetallics were about 0.6 too high."}, "notes": ["The sites of S are numbered as the structure lists them, and a value without a site is the mean over its atoms.", "A positive shift is a higher binding energy than the reference's. The initial-state part is from the level's depth in the ground state, and the screening part is positive where the hole is screened less well than in the reference. Satellites, vibrations and surfaces are left out.", "The level's depth is from the crystal's own cell, and the screening part from two runs of the supercell with the same settings, with the hole and without. There the hole's atom is a species of its own, and the others may have softer PAW files.", "The reference was calculated at its measured structure."], "values": {"binding_energy_from_the_fermi_level_eV": 161.66, "binding_energy_shift_eV": 0.85, "initial_state_part_eV": 0.71, "screening_part_eV": 0.13, "binding_energy_from_the_fermi_level_by_site_eV": {"S1": 162.04, "S2": 161.36, "S3": 161.84, "S4": 161.31, "S5": 161.26, "S6": 161.4, "S7": 161.87, "S8": 161.31, "S9": 162.12, "S10": 161.85, "S11": 161.4, "S12": 162.1}, "binding_energy_shift_by_site_eV": {"S1": 1.23, "S2": 0.55, "S3": 1.03, "S4": 0.5, "S5": 0.45, "S6": 0.59, "S7": 1.06, "S8": 0.5, "S9": 1.31, "S10": 1.04, "S11": 0.59, "S12": 1.29}, "initial_state_part_by_site_eV": {"S1": 1.08, "S2": 0.48, "S3": 0.87, "S4": 0.37, "S5": 0.36, "S6": 0.5, "S7": 0.89, "S8": 0.35, "S9": 1.15, "S10": 0.88, "S11": 0.51, "S12": 1.11}, "screening_part_by_site_eV": {"S1": 0.15, "S2": 0.07, "S3": 0.16, "S4": 0.13, "S5": 0.09, "S6": 0.09, "S7": 0.17, "S8": 0.15, "S9": 0.16, "S10": 0.16, "S11": 0.08, "S12": 0.18}, "counted_from": "the Fermi level", "reference_counted_from": "the Fermi level"}, "structure": {"cell": {"a": 7.314, "b": 9.64, "c": 12.302, "alpha": 80.42, "beta": 89.78, "gamma": 79.12}, "sites": [["Zr", "1a", 0, 0, 0], ["Zr", "1d", 0.5, 0, 0], ["Zr", "2i", 0.0787, 0.6673, 0.4964], ["Zr", "2i", 0.1688, 0.3264, 0.9979], ["Zr", "2i", 0.2527, 1.0034, 0.5008], ["Zr", "2i", 0.3184, 0.7253, 0.7342], ["Zr", "2i", 0.3344, 0.6669, 0.0116], ["Zr", "2i", 0.4185, 0.3392, 0.4985], ["S", "2i", 0.0301, 0.8635, 0.6264], ["S", "2i", 0.0578, 0.7524, 0.1242], ["S", "2i", 0.1109, 0.5846, 0.8796], ["S", "2i", 0.1311, 0.4704, 0.3781], ["S", "2i", 0.2011, 0.1964, 0.6212], ["S", "2i", 0.2287, 0.0841, 0.1206], ["S", "2i", 0.273, 0.9118, 0.8759], ["S", "2i", 0.2995, 0.8029, 0.383], ["S", "2i", 0.3639, 0.5223, 0.6289], ["S", "2i", 0.4027, 0.4107, 0.1259], ["S", "2i", 0.4341, 0.2487, 0.875], ["S", "2i", 0.4621, 0.1372, 0.3726]], "relaxed_in": "r²SCAN", "starting_structure": "a guess, made by putting other elements into another crystal's structure, and relaxing or resizing it with learned potentials"}, "ground_state": {"method": "r²SCAN", "program": "our DFT code", "energy_above_hull_meV_per_atom": 10, "magnetic_order": "none"}, "run_times": {"this_property": ["VASP, r²SCAN ground state with its core levels, 2 runs: 26 s (6 atoms, 900 k-points) and 23 min (38 atoms, 120 k-points) on 16 vCPUs (Intel Xeon).", "VASP, r²SCAN ΔSCF core-level binding energy from a ground state and a core-hole run, 13 runs: from 13 min (54 atoms, 48 k-points) to 39 min (76 atoms, 18 k-points) on 16 vCPUs, summing to 5.3 h.", "Together these used 91 vCPU-hours.", "Its runs, timed or not, include those on its reference."]}}